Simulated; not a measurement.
{"material": "Fm-3m TbAs(100) on P6/mmm YCu₅(10-10)", "family": "joints between two conductors", "design": {"substrate": "YCu5", "film": "TbAs", "fit": 1}, "method": "One abrupt interface between two stoichiometric slabs in vacuum, at 0 K, with the film strained to the substrate. Indices are on the axes of each space group's standard setting. Each crystal was relaxed beforehand in r²SCAN+rVV10 in VASP. The learned potential PET-MAD ranked its faces and endings, and with D3 chose the arrangement, and but for magnetic metals and some other magnets set the film's thinning and inner displacements and each slab's far face, which DFT holds as they are. r²SCAN+rVV10 in our DFT code (PAW, 480 eV, dipole correction) relaxed up to 6 Å on each side of the interface, and the same atoms of each slab alone, for up to three pairs of endings. The values are those of the pair with the highest work of separation less the cost of its two cuts, which is the potential's less what the bare slabs gain in DFT.", "check_against_measurements": {"summary": "The works were compared with published values for 30 pairs. The 6 pairs of solid elements, whose values rest on estimated surface energies, were 0.27 J/m² off (root mean square), but the 24 of a metal on a carbide, nitride or boride, mostly measured as liquid drops and then raised by 28% (the median by which the solid metals' calculated surface energies exceed their liquids' measured surface tensions), were 1.3 J/m² too high on average, and their differences hardly beat predicting none (1.15 against 1.26 J/m²). The work functions of 41 faces, nearly all of elements, were 0.31 eV off, and 0.11 eV too low on average. Works between other compounds, and the distance, are unchecked. About a fifth of the library was added after this comparison: most of its magnets, ordered alloys and semimetals, every crystal of over 24 atoms, and those with Pr, Nd or a noble gas.", "properties": {"work of separation": {"bar": "missed, with an error in a change of 1.18 J/m², against a bar of 0.45 and 1.44 for predicting no change", "least_change_taken_as_resolved": "1.45 J/m²"}, "contact potential": {"bar": "missed, with an error in a change of 0.41 eV, against a bar of 0.30 and 0.82 for predicting no change", "least_change_taken_as_resolved": "0.45 eV"}}}, "known_limit": "Where our DFT code holds a lanthanide's 4f shell in the core, it uses pslibrary's PAW files with an added f projector. That projector was set by agreement with VASP, so a repeat in VASP isn't wholly independent.", "warnings": ["The 4f electrons of Tb are held in the core, as for a trivalent atom, by pslibrary's PAW files with an added f projector that was set by agreement with VASP.", "Nothing tests how far the two crystals would react in time, or whether this interface could be grown. Other faces, endings or oxygen contents can give very different values."], "caution": "Some of these results are doubtful; see the notes after them.", "substrate": {"formula": "YCu5", "space_group": "P6/mmm", "lattice_lengths_A": [4.995, 4.995, 4.01], "face": "(10-10)", "cells_in_the_ending": 1, "outer_planes_before_relaxing": "YCu, Cu at 1.4 Å, Cu₂ at 2.2 Å, Cu at 2.9 Å", "on_the_relaxed_bare_face": "each element's outermost atom lies at a depth of 0.0 Å for Cu and 0.0 Å for Y", "bare_work_function_eV": 3.41}, "film": {"formula": "TbAs", "space_group": "Fm-3m", "lattice_lengths_A": [5.824, 5.824, 5.824], "face": "(100)", "cells_in_the_ending": 1, "outer_planes_before_relaxing": "TbAs, TbAs at 2.9 Å", "on_the_relaxed_bare_face": "each element's outermost atom lies at a depth of 0.0 Å for As and 0.2 Å for Tb", "note": "The lattice lengths are the unstrained crystal's, and the bare levels the strained film's.", "bare_work_function_eV": 3.98}, "fit": "5 cells of TbAs(100) on 4 of YCu₅(10-10), with [011] along [0001], in 80.1 Å² and 112 atoms; the film is strained by −2.6% and −3.0% in the plane and +0.9% along its normal", "values": {"work_of_separation_J_per_m2": 1.67, "shortest_distance_across_A": 2.72, "contact_potential_eV": 0.57}, "standard_errors": {}, "definitions": {"work_of_separation_J_per_m2": "The energy to part the interface into two relaxed slabs, with the film still strained.", "shortest_distance_across_A": "The shortest distance between an atom of the substrate and one of the film.", "contact_potential_eV": "The film's work function less the substrate's, on the bare faces that join."}, "search": ["the learned potential PET-MAD, with D3's dispersion, relaxed 32 placings of 2 pairs of endings, and has a work of separation of 1.76 J/m² for this one", "YCu₅ ends, before relaxing and in one cell of its face, in YCu, Cu at 1.4 Å, Cu₂ at 2.2 Å, Cu at 2.9 Å", "TbAs ends, before relaxing and in one cell of its face, in TbAs, TbAs at 2.9 Å", "the potential has no spin, and was given Y in place of Tb"], "other_endings": ["in the same DFT with YCu₅ ending in Cu, Cu₂ at 0.7 Å, Cu at 1.4 Å, YCu at 2.9 Å, which ranks 0.11 J/m² behind: contact potential −0.39 eV and work of separation 1.56 J/m², with a bare work function of 4.36 eV for YCu₅ and As–Cu nearest across (its joined cell's furthest atom, of Cu, moved 0.35 Å)"], "bonding": "shortest distance across 2.72 Å (As–Cu, the film's atom first); contacts within 1.17 times their covalent radii and 0.7 Å of both atoms' shortest: As–Cu 5.0 per nm² at 2.72–2.79 Å, As–Y 6.2 per nm² at 2.80–3.03 Å, Tb–Cu 5.0 per nm² at 2.93–3.08 Å, Tb–Y 2.5 per nm² at 3.54 Å", "structure": {"cell_A": [[4.01, 0.0, 0.0], [0.0, 19.979, 0.0], [0.0, 0.0, 36.0]], "symbols": "Cu Cu Cu Cu Y Cu Cu Cu Cu Cu Y Cu Cu Cu Cu Cu Y Cu Cu Cu Cu Cu Y Cu Cu Cu Cu Cu Y Cu Cu Cu Cu Cu Y Cu Cu Cu Cu Cu Y Cu Cu Cu Cu Cu Y Cu Cu Cu Cu Cu Y Cu Cu Cu Cu Cu Y Cu Cu Cu Cu Cu Y Cu Cu Cu Cu Cu Y Cu Tb As Tb As Tb As Tb As Tb As Tb As Tb As Tb As Tb As Tb As Tb As Tb As Tb As Tb As Tb As Tb As Tb As Tb As Tb As Tb As", "substrate_atoms": 72, "positions_from_the_learned_potential_A": [[4.0, 19.98, 6.57], [2.0, 1.2, 7.26], [2.0, 3.79, 7.26], [4.01, 2.5, 7.75], [4.0, 0.0, 9.29], [2.0, 2.5, 9.32], [0.0, 2.5, 10.76], [2.01, 3.75, 11.46], [2.01, 1.25, 11.46], [0.0, 4.99, 12.18], [0.0, 2.47, 13.57], [2.01, 19.92, 13.62], [0.0, 19.95, 15.05], [2.01, 1.24, 15.72], [2.0, 3.75, 15.64], [0.0, 2.52, 16.38], [0.0, 0.12, 17.91], [2.0, 2.59, 17.75], [4.0, 4.99, 6.57], [2.0, 6.2, 7.26], [2.0, 8.79, 7.26], [4.01, 7.49, 7.75], [4.0, 5.0, 9.29], [2.0, 7.49, 9.32], [0.0, 7.49, 10.76], [2.01, 8.74, 11.46], [2.01, 6.24, 11.46], [0.0, 9.99, 12.18], [0.0, 7.52, 13.57], [2.01, 5.0, 13.55], [4.01, 5.0, 14.97], [2.0, 6.24, 15.65], [2.01, 8.75, 15.73], [4.01, 7.46, 16.39], [0.0, 4.98, 17.86], [2.0, 7.39, 17.76], [4.0, 9.99, 6.57], [2.0, 11.19, 7.26], [2.0, 13.78, 7.26], [4.01, 12.49, 7.75], [4.0, 9.99, 9.29], [2.0, 12.49, 9.32], [0.0, 12.49, 10.76], [2.01, 13.74, 11.46], [2.01, 11.24, 11.46], [0.0, 14.98, 12.18], [0.0, 12.48, 13.61], [2.01, 10.05, 13.62], [4.01, 10.02, 15.05], [2.01, 11.21, 15.92], [2.01, 13.72, 15.83], [0.0, 12.44, 16.47], [0.0, 9.89, 17.91], [2.01, 12.46, 18.14], [4.0, 14.98, 6.57], [2.0, 16.19, 7.26], [2.0, 18.78, 7.26], [4.01, 17.48, 7.75], [4.0, 14.99, 9.29], [2.0, 17.48, 9.32], [0.0, 17.48, 10.76], [2.01, 18.73, 11.46], [2.01, 16.23, 11.46], [0.0, 19.98, 12.18], [0.0, 17.48, 13.61], [2.01, 14.98, 13.63], [0.0, 14.98, 14.98], [2.01, 16.25, 15.83], [2.01, 18.76, 15.92], [0.0, 17.54, 16.46], [0.01, 14.99, 17.71], [2.01, 17.49, 18.14], [0.01, 4.97, 29.27], [2.01, 6.97, 29.43], [2.01, 6.97, 26.46], [0.01, 4.97, 26.43], [0.01, 4.97, 23.53], [2.01, 2.97, 23.51], [2.01, 7.03, 20.6], [0.0, 4.98, 20.66], [0.01, 0.98, 29.27], [2.01, 2.97, 29.43], [2.01, 2.97, 26.46], [0.01, 0.97, 26.43], [0.0, 0.97, 23.55], [2.01, 18.92, 23.56], [2.01, 2.93, 20.6], [0.0, 0.91, 20.66], [0.01, 16.96, 29.27], [2.01, 18.96, 29.43], [2.01, 18.95, 26.46], [0.01, 16.96, 26.43], [0.0, 16.94, 23.57], [2.01, 14.96, 23.42], [2.01, 18.92, 20.76], [0.0, 17.0, 19.9], [0.01, 12.96, 29.27], [2.01, 14.96, 29.43], [2.01, 14.96, 26.46], [0.01, 12.96, 26.43], [0.0, 12.99, 23.58], [2.01, 11.01, 23.56], [2.01, 14.96, 20.58], [0.01, 12.92, 19.84], [0.01, 8.97, 29.27], [2.01, 10.96, 29.43], [2.01, 10.96, 26.46], [0.01, 8.96, 26.43], [0.01, 8.97, 23.55], [2.01, 6.98, 23.51], [2.01, 11.02, 20.76], [0.01, 9.05, 20.66]], "relaxed_positions_A": [[4.0, 19.98, 6.57], [2.0, 1.2, 7.26], [2.0, 3.79, 7.26], [4.01, 2.5, 7.75], [4.0, 0.0, 9.29], [2.0, 2.5, 9.32], [0.0, 2.5, 10.76], [2.01, 3.75, 11.46], [2.01, 1.25, 11.46], [0.0, 4.99, 12.18], [-0.0, 2.48, 13.58], [2.01, 19.92, 13.64], [0.0, 19.93, 15.07], [2.01, 1.23, 15.74], [2.01, 3.76, 15.67], [0.0, 2.52, 16.39], [0.0, 0.1, 17.92], [2.01, 2.6, 17.77], [4.0, 4.99, 6.57], [2.0, 6.2, 7.26], [2.0, 8.79, 7.26], [4.01, 7.49, 7.75], [4.0, 5.0, 9.29], [2.0, 7.49, 9.32], [0.0, 7.49, 10.76], [2.01, 8.74, 11.46], [2.01, 6.24, 11.46], [0.0, 9.99, 12.18], [0.0, 7.51, 13.58], [2.01, 5.0, 13.56], [4.01, 5.0, 14.98], [2.01, 6.23, 15.67], [2.01, 8.76, 15.75], [4.01, 7.47, 16.39], [0.0, 4.99, 17.86], [2.01, 7.39, 17.78], [4.0, 9.99, 6.57], [2.0, 11.19, 7.26], [2.0, 13.78, 7.26], [4.01, 12.49, 7.75], [4.0, 9.99, 9.29], [2.0, 12.49, 9.32], [0.0, 12.49, 10.76], [2.01, 13.74, 11.46], [2.01, 11.24, 11.46], [0.0, 14.98, 12.18], [-0.0, 12.49, 13.6], [2.01, 10.05, 13.64], [4.01, 10.04, 15.07], [2.01, 11.22, 15.97], [2.01, 13.74, 15.86], [0.0, 12.45, 16.46], [0.0, 9.9, 17.92], [2.01, 12.55, 18.16], [4.0, 14.98, 6.57], [2.0, 16.19, 7.26], [2.0, 18.78, 7.26], [4.01, 17.48, 7.75], [4.0, 14.99, 9.29], [2.0, 17.48, 9.32], [0.0, 17.48, 10.76], [2.01, 18.73, 11.46], [2.01, 16.23, 11.46], [0.0, 19.98, 12.18], [0.0, 17.48, 13.6], [2.01, 14.98, 13.63], [0.0, 14.99, 15.0], [2.01, 16.23, 15.86], [2.01, 18.76, 15.98], [0.0, 17.52, 16.45], [0.0, 14.99, 17.74], [2.01, 17.41, 18.15], [0.0, 4.97, 29.33], [2.01, 6.97, 29.49], [2.01, 6.97, 26.52], [0.0, 4.97, 26.49], [0.0, 4.97, 23.59], [2.01, 2.97, 23.57], [2.01, 7.02, 20.69], [0.0, 4.98, 20.66], [0.0, 0.98, 29.33], [2.01, 2.97, 29.49], [2.01, 2.97, 26.52], [0.0, 0.98, 26.49], [0.0, 0.98, 23.61], [2.01, 18.93, 23.61], [2.01, 2.93, 20.68], [0.0, 0.89, 20.67], [0.0, 16.96, 29.33], [2.01, 18.96, 29.49], [2.01, 18.96, 26.52], [0.0, 16.96, 26.49], [0.0, 16.95, 23.63], [2.01, 14.96, 23.49], [2.01, 18.91, 20.83], [0.0, 16.97, 20.04], [0.0, 12.97, 29.33], [2.01, 14.96, 29.49], [2.01, 14.96, 26.52], [0.0, 12.96, 26.49], [0.0, 12.97, 23.65], [2.01, 11.0, 23.61], [2.01, 14.95, 20.66], [0.0, 12.93, 19.96], [0.0, 8.97, 29.33], [2.01, 10.97, 29.49], [2.01, 10.96, 26.52], [0.0, 8.97, 26.49], [0.0, 8.97, 23.61], [2.01, 6.98, 23.57], [2.01, 11.01, 20.83], [0.0, 9.06, 20.67]], "largest_force_eV_per_A": 0.019}, "notes_on_the_results": {"warnings": ["TbAs has few states at its Fermi level, which its faces, strain or doping can therefore move, and it's calculated without spin–orbit coupling."]}, "run_times": ["structure search with the learned potential PET-MAD and D3 (112 atoms): 216 s on 16 vCPUs (AMD EPYC).", "r²SCAN+rVV10 relaxation of a slab in our DFT code, 5 runs (40 to 112 atoms): 17 to 591 s each on 16 vCPUs (AMD EPYC, Intel Xeon).", "r²SCAN+rVV10 single point of a slab in our DFT code, 4 runs (72 to 112 atoms): 215 to 803 s each on 60 vCPUs (AMD EPYC, Intel Xeon).", "r²SCAN+rVV10 single point of a slab in our DFT code (40 atoms): 73 s on 16 vCPUs (AMD EPYC)."]}